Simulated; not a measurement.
{"formula": "C11H18N4O5SZn", "space_group": "P-1", "property": "band gap", "method": {"name": "HSE06, without phonons or spin–orbit coupling, but for the values that name the coupling", "program": "dft", "known_error": "In our tests on crystals other than halides to which it gave 4 to 6 eV, HSE06 missed 14 measured band gaps by 0.4 eV on average, nearly always too narrow, and 28 edges of absorption by as much, either way."}, "notes": ["Coordinates of k are in the reciprocal axes of the conventional cell."], "values": {"band_gap_eV": 5.42, "gap_type": "direct", "valence_top_at": "zone-boundary point k = (0.5, 0, 0.5)", "conduction_bottom_at": "zone-boundary point k = (0.5, 0, 0.5)", "least_direct_gap_eV": 5.42, "band_gap_with_spin_orbit_eV": 5.42}, "structure": {"cell": {"a": 8.747, "b": 9.82, "c": 10.079, "alpha": 79.1, "beta": 67.48, "gamma": 64.53}, "sites": [["N", "2i", 0.1099, 0.3948, 0.3486], ["N", "2i", 0.174, 0.8055, 0.8022], ["N", "2i", 0.2691, 0.3887, 0.3435], ["N", "2i", 0.3197, 0.8181, 0.8063], ["H", "2i", 0.0763, 0.1704, 0.772], ["H", "2i", 0.0606, 0.0912, 0.3932], ["H", "2i", 0.0675, 0.3083, 0.392], ["H", "2i", 0.0951, 0.3392, 0.0311], ["H", "2i", 0.1254, 0.8349, 0.49], ["H", "2i", 0.1173, 0.8333, 0.2381], ["H", "2i", 0.1537, 0.4943, 0.7977], ["H", "2i", 0.1534, 0.8105, 0.7071], ["H", "2i", 0.156, 0.1691, 0.1321], ["H", "2i", 0.2118, 0.1659, 0.9441], ["H", "2i", 0.2413, 0.4844, 0.6091], ["H", "2i", 0.2405, 0.32, 0.7167], ["H", "2i", 0.3935, 0.8525, 0.0958], ["H", "2i", 0.4075, 0.6677, 0.2679], ["H", "2i", 0.4408, 0.2938, 0.0222], ["H", "2i", 0.4565, 0.4912, 0.8419], ["H", "2i", 0.4975, 0.8966, 0.9147], ["H", "2i", 0.5005, 0.4878, 0.3452], ["Zn", "2i", 0.4688, 0.1987, 0.3669], ["C", "2i", 0.016, 0.5276, 0.2963], ["C", "2i", 0.0646, 0.7882, 0.9346], ["C", "2i", 0.0707, 0.7725, 0.1922], ["C", "2i", 0.1086, 0.2218, 0.042], ["C", "2i", 0.1202, 0.6135, 0.2535], ["C", "2i", 0.1447, 0.787, 0.0311], ["C", "2i", 0.1644, 0.4405, 0.7069], ["C", "2i", 0.278, 0.5208, 0.285], ["C", "2i", 0.3044, 0.8066, 0.9454], ["C", "2i", 0.4408, 0.5482, 0.2628], ["C", "2i", 0.4461, 0.8158, 0.986], ["O", "2i", 0.0466, 0.8137, 0.5834], ["O", "2i", 0.2461, 0.9268, 0.3439], ["O", "2i", 0.3341, 0.0703, 0.4496], ["O", "2i", 0.4308, 0.7989, 0.49], ["O", "2i", 0.4433, 0.0963, 0.7455], ["S", "2i", 0.3965, 0.9239, 0.38]], "relaxed_in": "r²SCAN+rVV10", "starting_structure": "a measured one from the Crystallography Open Database"}, "ground_state": {"method": "r²SCAN+rVV10", "program": "dft", "energy_above_hull_meV_per_atom": 166, "band_gap_eV": 4.53, "magnetic_order": "none"}, "notes_on_the_results": {"notes": ["Spin–orbit coupling doesn't change the gap in r²SCAN on this structure, and so is taken not to change HSE06's."]}, "run_times": {"this_property": ["HSE06 single point with band energies (80 atoms, 12 k-points, bands at 6 k-points): 44 s on 32 vCPUs (AMD EPYC).", "r²SCAN single point, 2 runs (80 atoms): 12 s (3×3×3 k-mesh) and 34 s (80 k-points) on 16 vCPUs (AMD EPYC).", "r²SCAN single point with band energies, 3 runs (80 atoms, 3×3×3 k-mesh): from 27 s (bands at 24 k-points) to 53 s (bands at 45 k-points) on 16 vCPUs (AMD EPYC), summing to 1.9 min.", "r²SCAN+SOC single point with band energies (80 atoms, 3×3×3 k-mesh, with a search for the band edges over many further k-points): 48 s on 16 vCPUs (AMD EPYC).", "Together these used 80 vCPU-minutes.", "Of these, the runs added for a study of the band edges with spin–orbit coupling (methods run: r²SCAN, r²SCAN+SOC) used 56 vCPU-minutes.", "A calculation may also rest on runs that weren't added for it."]}}